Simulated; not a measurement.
{"material": "amorphous Ga₀.₉Al₀.₁O₁.₀₉N₀.₂₇ on GaN", "family": "amorphous insulators on GaN and silicon carbide", "design": {"channel": "GaN", "host": "Ga", "guest": "Al", "share": 0.1, "nitrogen": 0.2}, "what": "one periodic stack of amorphous Ga₀.₉Al₀.₁O₁.₀₉N₀.₂₇ and GaN(0001), with two interfaces", "formula": "Al6Ga171H18N137O69", "method": "Quenched from the melt with the learned potential PET-MAD, and partly relaxed in r²SCAN with the channel's inner planes held. The barriers use this stack's line-up, HSE06 edges for the channel, and dielectric-dependent PBE0 edges for the vibrating glass. The channel is two mirrored halves, whose backs are capped with hydrogen and face each other across a gap.", "check_against_measurements": {"summary": "Barriers for holes were compared with 18 photoemission values from three groups, mostly of simple oxides on GaN. A change of insulator within one group's values was 0.63 eV off, against 1.03 eV for predicting no change, but among the metal oxides alone it was hardly better than predicting no change. Barriers for electrons failed the same check (1.6 eV off, no better than no change), and oxynitrides, the interface's own dipole and the other properties are unchecked.", "properties": {"barrier for holes": {"bar": "missed, with an error in a change of 0.63 eV, where 0.5 was allowed and predicting no change gives 1.03", "least_change_taken_as_resolved": "0.65 eV"}}, "failed": {"barrier for electrons": "an error in a change of 1.63 eV, against a bar of 0.50 and 1.60 for predicting no change"}}, "known_limit": "Against 12 measured cases on GaN and SiC, ten of this method's conduction edges were within about 0.8 eV, as often high as low. MgO's was about 3 eV too low, and that of an oxide of Al and Ti 1.5 eV too high. So a change in the barrier for electrons between insulators was no better than predicting none.", "caveats": ["By our own rule, a cell is partly crystallised if its cations' strongest Bragg peak is over half a perfect crystal's. Glassy ones have 0.15 to 0.4 of it, and some lie between.", "The hybrid's gaps of these glasses can miss those of real films by about 2 eV either way. Silica's is 9.9 eV against a measured 8.9 (Afanas'ev and Stesmans, 2000), and MgO's barriers on GaN are 2.3 eV for holes and 0.1 for electrons, against a measured 1.2 and 2.8 (Supardan and colleagues, 2019)."], "against_photoemission": "This very pair wasn't compared. In the check's Ga₂O₃ on GaN, the insulator's conduction edge over the channel's valence edge is 0.38 eV below one group's measured value, and the barrier for holes is within 0.1 eV of one group's measured value. Nitrogen moves the valence edge, and this design may miss by another amount.", "quench_ps": 14.1, "partly_crystallised": false, "strongest_bragg_peak_of_the_cations": 0.211, "barriers_ev": {"electrons": 0.504, "holes": 0.397}, "r2scan_gap_at_one_k_point_ev": 1.055, "largest_force_left_ev_angstrom": 0.1, "structure_from_learned_potential": {"lattice_angstrom": [[9.567, 5.524, 0.0], [-9.567, 5.524, 0.0], [0.0, 0.0, 47.848]], "sites_fractional": [["Ga", 0.9977, 0.4937, 0.5879], ["Ga", 0.1728, 0.8332, 0.5872], ["Ga", 0.0058, 0.0004, 0.5845], ["Ga", 0.1651, 0.3356, 0.5876], ["Ga", 0.336, 0.6658, 0.5792], ["Ga", 0.3351, 0.1652, 0.5862], ["Ga", 0.5034, 0.5027, 0.5844], ["Ga", 0.6725, 0.832, 0.588], ["Ga", 0.5042, 0.0036, 0.5878], ["Ga", 0.6689, 0.3363, 0.5862], ["Ga", 0.8384, 0.6645, 0.5865], ["Ga", 0.8342, 0.1633, 0.5879], ["N", 0.1669, 0.6637, 0.5736], ["N", 0.3359, 0.999, 0.5728], ["N", 0.1714, 0.1723, 0.5736], ["N", 0.3338, 0.4986, 0.572], ["N", 0.5048, 0.8345, 0.5744], ["N", 0.4992, 0.333, 0.5726], ["N", 0.6719, 0.6681, 0.5725], ["N", 0.8355, 0.9976, 0.5731], ["N", 0.67, 0.1686, 0.5734], ["N", 0.8364, 0.4983, 0.5727], ["N", 0.0062, 0.8307, 0.5725], ["N", 0.0003, 0.3317, 0.5733], ["Ga", 0.1643, 0.6662, 0.5318], ["Ga", 0.3336, 0.9998, 0.5323], ["Ga", 0.1677, 0.1679, 0.5324], ["Ga", 0.333, 0.4977, 0.5311], ["Ga", 0.5031, 0.8359, 0.5319], ["Ga", 0.4999, 0.3326, 0.532], ["Ga", 0.6682, 0.6676, 0.5322], ["Ga", 0.8336, 0.0002, 0.5325], ["Ga", 0.6678, 0.1675, 0.5327], ["Ga", 0.8336, 0.4997, 0.5323], ["Ga", 0.0005, 0.8324, 0.5321], ["Ga", 0.9997, 0.3329, 0.5327], ["N", 0.0, 0.5, 0.5187], ["N", 0.1667, 0.8333, 0.5187], ["N", 0.0, 0.0, 0.5187], ["N", 0.1667, 0.3333, 0.5187], ["N", 0.3333, 0.6667, 0.5187], ["N", 0.3333, 0.1667, 0.5187], ["N", 0.5, 0.5, 0.5187], ["N", 0.6667, 0.8333, 0.5187], ["N", 0.5, 0.0, 0.5187], ["N", 0.6667, 0.3333, 0.5187], ["N", 0.8333, 0.6667, 0.5187], ["N", 0.8333, 0.1667, 0.5187], ["Ga", 0.0, 0.5, 0.4778], ["Ga", 0.1667, 0.8333, 0.4778], ["Ga", 0.0, 0.0, 0.4778], ["Ga", 0.1667, 0.3333, 0.4778], ["Ga", 0.3333, 0.6667, 0.4778], ["Ga", 0.3333, 0.1667, 0.4778], ["Ga", 0.5, 0.5, 0.4778], ["Ga", 0.6667, 0.8333, 0.4778], ["Ga", 0.5, 0.0, 0.4778], ["Ga", 0.6667, 0.3333, 0.4778], ["Ga", 0.8333, 0.6667, 0.4778], ["Ga", 0.8333, 0.1667, 0.4778], ["N", 0.1667, 0.6667, 0.4645], ["N", 0.3333, 1.0, 0.4645], ["N", 0.1667, 0.1667, 0.4645], ["N", 0.3333, 0.5, 0.4645], ["N", 0.5, 0.8333, 0.4645], ["N", 0.5, 0.3333, 0.4645], ["N", 0.6667, 0.6667, 0.4645], ["N", 0.8333, 1.0, 0.4645], ["N", 0.6667, 0.1667, 0.4645], ["N", 0.8333, 0.5, 0.4645], ["N", 0.0, 0.8333, 0.4645], ["N", 1.0, 0.3333, 0.4645], ["Ga", 0.1667, 0.6667, 0.4236], ["Ga", 0.3333, 1.0, 0.4236], ["Ga", 0.1667, 0.1667, 0.4236], ["Ga", 0.3333, 0.5, 0.4236], ["Ga", 0.5, 0.8333, 0.4236], ["Ga", 0.5, 0.3333, 0.4236], ["Ga", 0.6667, 0.6667, 0.4236], ["Ga", 0.8333, 1.0, 0.4236], ["Ga", 0.6667, 0.1667, 0.4236], ["Ga", 0.8333, 0.5, 0.4236], ["Ga", 0.0, 0.8333, 0.4236], ["Ga", 1.0, 0.3333, 0.4236], ["N", 0.0, 0.5, 0.4102], ["N", 0.1667, 0.8333, 0.4102], ["N", 0.0, 0.0, 0.4102], ["N", 0.1667, 0.3333, 0.4102], ["N", 0.3333, 0.6667, 0.4102], ["N", 0.3333, 0.1667, 0.4102], ["N", 0.5, 0.5, 0.4102], ["N", 0.6667, 0.8333, 0.4102], ["N", 0.5, 0.0, 0.4102], ["N", 0.6667, 0.3333, 0.4102], ["N", 0.8333, 0.6667, 0.4102], ["N", 0.8333, 0.1667, 0.4102], ["Ga", 0.0, 0.5, 0.3693], ["Ga", 0.1667, 0.8333, 0.3693], ["Ga", 0.0, 0.0, 0.3693], ["Ga", 0.1667, 0.3333, 0.3693], ["Ga", 0.3333, 0.6667, 0.3693], ["Ga", 0.3333, 0.1667, 0.3693], ["Ga", 0.5, 0.5, 0.3693], ["Ga", 0.6667, 0.8333, 0.3693], ["Ga", 0.5, 0.0, 0.3693], ["Ga", 0.6667, 0.3333, 0.3693], ["Ga", 0.8333, 0.6667, 0.3693], ["Ga", 0.8333, 0.1667, 0.3693], ["N", 0.1667, 0.6667, 0.3559], ["N", 0.3333, 1.0, 0.3559], ["N", 0.1667, 0.1667, 0.3559], ["N", 0.3333, 0.5, 0.3559], ["N", 0.5, 0.8333, 0.3559], ["N", 0.5, 0.3333, 0.3559], ["N", 0.6667, 0.6667, 0.3559], ["N", 0.8333, 1.0, 0.3559], ["N", 0.6667, 0.1667, 0.3559], ["N", 0.8333, 0.5, 0.3559], ["N", 0.0, 0.8333, 0.3559], ["N", 1.0, 0.3333, 0.3559], ["H", 0.3333, 1.0, 0.3346], ["H", 0.1667, 0.1667, 0.3346], ["H", 0.3333, 0.5, 0.3346], ["H", 0.5, 0.8333, 0.3346], ["H", 0.6667, 0.6667, 0.3346], ["H", 0.6667, 0.1667, 0.3346], ["H", 0.8333, 0.5, 0.3346], ["H", 0.0, 0.8333, 0.3346], ["H", 1.0, 0.3333, 0.3346], ["Ga", 0.0056, 0.4915, 0.0011], ["Ga", 0.1691, 0.8363, 0.0006], ["Ga", 0.9961, 0.9945, 0.9979], ["Ga", 0.1752, 0.3272, 0.0001], ["Ga", 0.3326, 0.6625, 0.9945], ["Ga", 0.3399, 0.1622, 0.0021], ["Ga", 0.4999, 0.4983, 0.0016], ["Ga", 0.6568, 0.8257, 0.0009], ["Ga", 0.5009, 0.9976, 0.9991], ["Ga", 0.6707, 0.3372, 0.9953], ["Ga", 0.8362, 0.6663, 0.0027], ["Ga", 0.8324, 0.1625, 0.0068], ["N", 0.1687, 0.6646, 0.0114], ["N", 0.3376, 0.997, 0.0147], ["N", 0.1664, 0.1581, 0.0128], ["N", 0.3331, 0.5012, 0.0128], ["N", 0.4914, 0.8264, 0.0128], ["N", 0.5068, 0.3335, 0.0135], ["N", 0.6658, 0.6636, 0.0148], ["N", 0.8287, 0.9936, 0.0136], ["N", 0.6692, 0.1719, 0.0124], ["N", 0.8387, 0.4965, 0.0126], ["N", 0.0026, 0.8347, 0.0139], ["N", 0.0058, 0.3252, 0.0143], ["Ga", 0.1685, 0.6672, 0.0533], ["Ga", 0.334, 0.9995, 0.0548], ["Ga", 0.1662, 0.1651, 0.0539], ["Ga", 0.3336, 0.5017, 0.0538], ["Ga", 0.4976, 0.8316, 0.0535], ["Ga", 0.5019, 0.3338, 0.0541], ["Ga", 0.6662, 0.6662, 0.0549], ["Ga", 0.833, 0.9974, 0.0548], ["Ga", 0.6649, 0.168, 0.0542], ["Ga", 0.8331, 0.4984, 0.0538], ["Ga", 0.001, 0.8341, 0.0544], ["Ga", 0.0022, 0.3335, 0.0553], ["N", 0.0, 0.5, 0.0677], ["N", 0.1667, 0.8333, 0.0677], ["N", 0.0, 0.0, 0.0677], ["N", 0.1667, 0.3333, 0.0677], ["N", 0.3333, 0.6667, 0.0677], ["N", 0.3333, 0.1667, 0.0677], ["N", 0.5, 0.5, 0.0677], ["N", 0.6667, 0.8333, 0.0677], ["N", 0.5, 0.0, 0.0677], ["N", 0.6667, 0.3333, 0.0677], ["N", 0.8333, 0.6667, 0.0677], ["N", 0.8333, 0.1667, 0.0677], ["Ga", 0.0, 0.5, 0.1086], ["Ga", 0.1667, 0.8333, 0.1086], ["Ga", 0.0, 0.0, 0.1086], ["Ga", 0.1667, 0.3333, 0.1086], ["Ga", 0.3333, 0.6667, 0.1086], ["Ga", 0.3333, 0.1667, 0.1086], ["Ga", 0.5, 0.5, 0.1086], ["Ga", 0.6667, 0.8333, 0.1086], ["Ga", 0.5, 0.0, 0.1086], ["Ga", 0.6667, 0.3333, 0.1086], ["Ga", 0.8333, 0.6667, 0.1086], ["Ga", 0.8333, 0.1667, 0.1086], ["N", 0.1667, 0.6667, 0.1219], ["N", 0.3333, 1.0, 0.1219], ["N", 0.1667, 0.1667, 0.1219], ["N", 0.3333, 0.5, 0.1219], ["N", 0.5, 0.8333, 0.1219], ["N", 0.5, 0.3333, 0.1219], ["N", 0.6667, 0.6667, 0.1219], ["N", 0.8333, 1.0, 0.1219], ["N", 0.6667, 0.1667, 0.1219], ["N", 0.8333, 0.5, 0.1219], ["N", 0.0, 0.8333, 0.1219], ["N", 1.0, 0.3333, 0.1219], ["Ga", 0.1667, 0.6667, 0.1628], ["Ga", 0.3333, 1.0, 0.1628], ["Ga", 0.1667, 0.1667, 0.1628], ["Ga", 0.3333, 0.5, 0.1628], ["Ga", 0.5, 0.8333, 0.1628], ["Ga", 0.5, 0.3333, 0.1628], ["Ga", 0.6667, 0.6667, 0.1628], ["Ga", 0.8333, 1.0, 0.1628], ["Ga", 0.6667, 0.1667, 0.1628], ["Ga", 0.8333, 0.5, 0.1628], ["Ga", 0.0, 0.8333, 0.1628], ["Ga", 1.0, 0.3333, 0.1628], ["N", 0.0, 0.5, 0.1762], ["N", 0.1667, 0.8333, 0.1762], ["N", 0.0, 0.0, 0.1762], ["N", 0.1667, 0.3333, 0.1762], ["N", 0.3333, 0.6667, 0.1762], ["N", 0.3333, 0.1667, 0.1762], ["N", 0.5, 0.5, 0.1762], ["N", 0.6667, 0.8333, 0.1762], ["N", 0.5, 0.0, 0.1762], ["N", 0.6667, 0.3333, 0.1762], ["N", 0.8333, 0.6667, 0.1762], ["N", 0.8333, 0.1667, 0.1762], ["Ga", 0.0, 0.5, 0.2171], ["Ga", 0.1667, 0.8333, 0.2171], ["Ga", 0.0, 0.0, 0.2171], ["Ga", 0.1667, 0.3333, 0.2171], ["Ga", 0.3333, 0.6667, 0.2171], ["Ga", 0.3333, 0.1667, 0.2171], ["Ga", 0.5, 0.5, 0.2171], ["Ga", 0.6667, 0.8333, 0.2171], ["Ga", 0.5, 0.0, 0.2171], ["Ga", 0.6667, 0.3333, 0.2171], ["Ga", 0.8333, 0.6667, 0.2171], ["Ga", 0.8333, 0.1667, 0.2171], ["N", 0.1667, 0.6667, 0.2305], ["N", 0.3333, 1.0, 0.2305], ["N", 0.1667, 0.1667, 0.2305], ["N", 0.3333, 0.5, 0.2305], ["N", 0.5, 0.8333, 0.2305], ["N", 0.5, 0.3333, 0.2305], ["N", 0.6667, 0.6667, 0.2305], ["N", 0.8333, 1.0, 0.2305], ["N", 0.6667, 0.1667, 0.2305], ["N", 0.8333, 0.5, 0.2305], ["N", 0.0, 0.8333, 0.2305], ["N", 1.0, 0.3333, 0.2305], ["H", 0.3333, 1.0, 0.2518], ["H", 0.1667, 0.1667, 0.2518], ["H", 0.3333, 0.5, 0.2518], ["H", 0.5, 0.8333, 0.2518], ["H", 0.6667, 0.6667, 0.2518], ["H", 0.6667, 0.1667, 0.2518], ["H", 0.8333, 0.5, 0.2518], ["H", 0.0, 0.8333, 0.2518], ["H", 1.0, 0.3333, 0.2518], ["Ga", 0.7766, 0.5184, 0.847], ["N", 0.9145, 0.6903, 0.8708], ["O", 0.2163, 0.3317, 0.9617], ["O", 0.3091, 0.7032, 0.7244], ["Ga", 0.0775, 0.4359, 0.6556], ["Ga", 0.8674, 0.8361, 0.6397], ["N", 0.3239, 0.9176, 0.9144], ["O", 0.5004, 0.3592, 0.9173], ["Ga", 0.0989, 0.6491, 0.7123], ["N", 0.7094, 0.3911, 0.9549], ["Al", 0.2438, 0.5298, 0.7496], ["O", 0.6306, 0.4321, 0.7187], ["Ga", 0.5179, 0.9907, 0.9262], ["O", 0.187, 0.6587, 0.8871], ["O", 0.4269, 0.7209, 0.6663], ["O", 0.8132, 0.0949, 0.8769], ["Ga", 0.4897, 0.3, 0.6954], ["O", 0.6523, 0.9832, 0.6771], ["O", 0.3366, 0.9341, 0.6783], ["O", 0.031, 0.6514, 0.9302], ["Ga", 0.9649, 0.6308, 0.6495], ["Ga", 0.1631, 0.4396, 0.9413], ["Al", 0.8173, 0.3438, 0.7983], ["Ga", 0.6625, 0.5368, 0.9455], ["Ga", 0.7167, 0.7812, 0.7592], ["O", 0.3905, 0.8745, 0.7854], ["O", 0.5026, 0.5297, 0.6225], ["N", 0.8516, 0.4113, 0.9026], ["O", 0.4783, 0.8846, 0.8575], ["O", 0.0195, 0.838, 0.6655], ["O", 0.6236, 0.148, 0.906], ["O", 0.5367, 0.0197, 0.9628], ["O", 0.4789, 0.3947, 0.665], ["N", 0.2814, 0.5813, 0.7859], ["O", 0.6408, 0.3481, 0.6242], ["Ga", 0.9305, 0.0551, 0.7406], ["O", 0.9849, 0.3574, 0.799], ["O", 0.8323, 0.48, 0.7748], ["Ga", 0.445, 0.7382, 0.7932], ["N", 0.3115, 0.6416, 0.9512], ["Ga", 0.882, 0.2605, 0.8932], ["N", 0.7562, 0.6175, 0.8173], ["O", 0.514, 0.019, 0.6255], ["N", 0.0858, 0.3361, 0.9053], ["O", 0.9038, 0.2105, 0.7513], ["O", 0.9874, 0.0632, 0.7768], ["Ga", 0.5051, 0.6946, 0.9298], ["O", 0.6843, 0.6756, 0.6722], ["N", 0.1921, 0.4748, 0.8438], ["Ga", 0.2029, 0.2634, 0.6954], ["Ga", 0.2657, 0.3617, 0.8346], ["Ga", 0.3596, 0.6039, 0.6981], ["O", 0.1951, 0.8693, 0.9627], ["O", 0.1868, 0.3834, 0.6254], ["O", 0.6416, 0.5014, 0.8737], ["O", 0.675, 0.2184, 0.776], ["O", 0.2011, 0.3444, 0.7565], ["Ga", 0.4564, 0.4267, 0.8832], ["O", 0.4892, 0.4772, 0.9626], ["O", 0.0005, 0.9447, 0.725], ["Ga", 0.1789, 0.9914, 0.6432], ["N", 0.9112, 0.3003, 0.6773], ["Ga", 0.1357, 0.5387, 0.8129], ["O", 0.2064, 0.9904, 0.7921], ["N", 0.6183, 0.7392, 0.7944], ["O", 0.1632, 0.8094, 0.7382], ["Ga", 0.3498, 0.4328, 0.6462], ["O", 0.8592, 0.1729, 0.6248], ["Ga", 0.2248, 0.7497, 0.9373], ["Ga", 0.6468, 0.3121, 0.9164], ["Al", 0.7486, 0.6083, 0.7032], ["O", 0.4536, 0.4516, 0.8306], ["O", 0.3926, 0.5436, 0.9004], ["Al", 0.0862, 0.0361, 0.8021], ["O", 0.7576, 0.2848, 0.7231], ["O", 0.6991, 0.8381, 0.6265], ["O", 0.9641, 0.9147, 0.8268], ["Ga", 0.7669, 0.7928, 0.8246], ["Ga", 0.2256, 0.856, 0.8087], ["N", 0.1123, 0.6245, 0.6725], ["Ga", 0.5124, 0.1727, 0.6391], ["Ga", 0.9537, 0.3097, 0.7174], ["N", 0.2413, 0.4341, 0.6781], ["O", 0.7065, 0.804, 0.8607], ["O", 0.0009, 0.5028, 0.6264], ["O", 0.3723, 0.1718, 0.9641], ["Ga", 0.7593, 0.3333, 0.6838], ["O", 0.3369, 0.1445, 0.6256], ["O", 0.5311, 0.4107, 0.7708], ["Ga", 0.5157, 0.0192, 0.6911], ["Ga", 0.1333, 0.1812, 0.8949], ["Ga", 0.8066, 0.8261, 0.9481], ["O", 0.6362, 0.8004, 0.9631], ["O", 0.9586, 0.9814, 0.9604], ["Ga", 0.8974, 0.4725, 0.9418], ["Al", 0.9973, 0.7998, 0.7402], ["Ga", 0.6534, 0.5194, 0.6436], ["O", 0.0281, 0.9833, 0.6219], ["O", 0.8662, 0.9658, 0.6679], ["Ga", 0.6447, 0.9308, 0.8749], ["N", 0.6861, 0.6877, 0.9209], ["O", 0.1947, 0.8341, 0.6267], ["Ga", 0.6847, 0.3735, 0.7514], ["Ga", 0.046, 0.8826, 0.8593], ["O", 0.8223, 0.6771, 0.965], ["O", 0.0397, 0.9983, 0.8852], ["O", 0.9242, 0.6537, 0.7173], ["Ga", 0.5724, 0.5302, 0.8022], ["O", 0.5668, 0.8654, 0.9112], ["Ga", 0.0126, 0.9743, 0.6879], ["N", 0.0779, 0.6725, 0.809], ["O", 0.0825, 0.4863, 0.7301], ["Ga", 0.9123, 0.6508, 0.7944], ["O", 0.0117, 0.4337, 0.9634], ["O", 0.401, 0.5441, 0.7316], ["O", 0.1811, 0.1127, 0.6734], ["O", 0.1549, 0.2156, 0.8119], ["O", 0.3399, 0.2591, 0.7185], ["N", 0.5666, 0.201, 0.6778], ["O", 0.789, 0.5104, 0.6731], ["Ga", 0.9952, 0.6054, 0.8919], ["Ga", 0.3217, 0.8577, 0.8756], ["O", 0.024, 0.1771, 0.7097], ["Ga", 0.2779, 0.7803, 0.6576], ["O", 0.2209, 0.899, 0.8494], ["Ga", 0.6259, 0.8093, 0.6633], ["Ga", 0.0572, 0.2565, 0.7829], ["O", 0.7333, 0.9529, 0.7463], ["Ga", 0.3479, 0.8643, 0.7468], ["Ga", 0.8288, 0.1139, 0.6601], ["Ga", 0.7505, 0.6942, 0.8849], ["Ga", 0.697, 0.1093, 0.7489], ["Ga", 0.3855, 0.3836, 0.7483], ["Al", 0.3601, 0.3077, 0.9458], ["O", 0.5123, 0.0089, 0.7309], ["O", 0.7116, 0.7056, 0.7268], ["O", 0.2339, 0.164, 0.9241], ["N", 0.834, 0.658, 0.626], ["O", 0.9002, 0.779, 0.7704], ["O", 0.7879, 0.375, 0.8326], ["Ga", 0.2173, 0.503, 0.8812], ["O", 0.2846, 0.289, 0.8701], ["Ga", 0.264, 0.0234, 0.9376]]}, "structure_after_r2scan": {"lattice_angstrom": [[9.567, 5.524, 0.0], [-9.567, 5.524, 0.0], [0.0, 0.0, 47.848]], "sites_fractional": [["Ga", 0.9957, 0.4954, 0.5883], ["Ga", 0.1705, 0.8348, 0.5875], ["Ga", 0.0027, 0.0013, 0.5847], ["Ga", 0.1636, 0.337, 0.5875], ["Ga", 0.3338, 0.6665, 0.5795], ["Ga", 0.3322, 0.1662, 0.5864], ["Ga", 0.5008, 0.5038, 0.5845], ["Ga", 0.6691, 0.8335, 0.5881], ["Ga", 0.502, 0.0059, 0.588], ["Ga", 0.6666, 0.3379, 0.5866], ["Ga", 0.836, 0.6666, 0.5868], ["Ga", 0.8325, 0.1653, 0.5882], ["N", 0.1651, 0.6653, 0.5738], ["N", 0.3336, 0.0001, 0.5729], ["N", 0.1687, 0.1725, 0.5735], ["N", 0.3322, 0.4998, 0.5717], ["N", 0.5024, 0.8363, 0.5744], ["N", 0.497, 0.3339, 0.5727], ["N", 0.6695, 0.6696, 0.5726], ["N", 0.8331, 0.9992, 0.5732], ["N", 0.6685, 0.1706, 0.5736], ["N", 0.8344, 0.5, 0.573], ["N", 0.0043, 0.8323, 0.5726], ["N", 0.9985, 0.3335, 0.5733], ["Ga", 0.164, 0.6664, 0.532], ["Ga", 0.3334, 0.9999, 0.5325], ["Ga", 0.1674, 0.1679, 0.5325], ["Ga", 0.3328, 0.4979, 0.5311], ["Ga", 0.5029, 0.8362, 0.5321], ["Ga", 0.4998, 0.3328, 0.5322], ["Ga", 0.6681, 0.6678, 0.5323], ["Ga", 0.8333, 0.0004, 0.5326], ["Ga", 0.6677, 0.1678, 0.5329], ["Ga", 0.8333, 0.4998, 0.5325], ["Ga", 0.0004, 0.8326, 0.5323], ["Ga", 0.9994, 0.3331, 0.5328], ["N", 0.0, 0.5, 0.5187], ["N", 0.1667, 0.8333, 0.5187], ["N", 0.0, 0.0, 0.5187], ["N", 0.1667, 0.3333, 0.5187], ["N", 0.3333, 0.6667, 0.5187], ["N", 0.3333, 0.1667, 0.5187], ["N", 0.5, 0.5, 0.5187], ["N", 0.6667, 0.8333, 0.5187], ["N", 0.5, 0.0, 0.5187], ["N", 0.6667, 0.3333, 0.5187], ["N", 0.8333, 0.6667, 0.5187], ["N", 0.8333, 0.1667, 0.5187], ["Ga", 0.0, 0.5, 0.4778], ["Ga", 0.1667, 0.8333, 0.4778], ["Ga", 0.0, 0.0, 0.4778], ["Ga", 0.1667, 0.3333, 0.4778], ["Ga", 0.3333, 0.6667, 0.4778], ["Ga", 0.3333, 0.1667, 0.4778], ["Ga", 0.5, 0.5, 0.4778], ["Ga", 0.6667, 0.8333, 0.4778], ["Ga", 0.5, 0.0, 0.4778], ["Ga", 0.6667, 0.3333, 0.4778], ["Ga", 0.8333, 0.6667, 0.4778], ["Ga", 0.8333, 0.1667, 0.4778], ["N", 0.1667, 0.6667, 0.4645], ["N", 0.3333, 1.0, 0.4645], ["N", 0.1667, 0.1667, 0.4645], ["N", 0.3333, 0.5, 0.4645], ["N", 0.5, 0.8333, 0.4645], ["N", 0.5, 0.3333, 0.4645], ["N", 0.6667, 0.6667, 0.4645], ["N", 0.8333, 1.0, 0.4645], ["N", 0.6667, 0.1667, 0.4645], ["N", 0.8333, 0.5, 0.4645], ["N", 0.0, 0.8333, 0.4645], ["N", 1.0, 0.3333, 0.4645], ["Ga", 0.1667, 0.6667, 0.4236], ["Ga", 0.3333, 1.0, 0.4236], ["Ga", 0.1667, 0.1667, 0.4236], ["Ga", 0.3333, 0.5, 0.4236], ["Ga", 0.5, 0.8333, 0.4236], ["Ga", 0.5, 0.3333, 0.4236], ["Ga", 0.6667, 0.6667, 0.4236], ["Ga", 0.8333, 1.0, 0.4236], ["Ga", 0.6667, 0.1667, 0.4236], ["Ga", 0.8333, 0.5, 0.4236], ["Ga", 0.0, 0.8333, 0.4236], ["Ga", 1.0, 0.3333, 0.4236], ["N", 0.0, 0.5, 0.4102], ["N", 0.1667, 0.8333, 0.4102], ["N", 0.0, 0.0, 0.4102], ["N", 0.1667, 0.3333, 0.4102], ["N", 0.3333, 0.6667, 0.4102], ["N", 0.3333, 0.1667, 0.4102], ["N", 0.5, 0.5, 0.4102], ["N", 0.6667, 0.8333, 0.4102], ["N", 0.5, 0.0, 0.4102], ["N", 0.6667, 0.3333, 0.4102], ["N", 0.8333, 0.6667, 0.4102], ["N", 0.8333, 0.1667, 0.4102], ["Ga", 0.0, 0.5, 0.3693], ["Ga", 0.1667, 0.8333, 0.3693], ["Ga", 0.0, 0.0, 0.3693], ["Ga", 0.1667, 0.3333, 0.3693], ["Ga", 0.3333, 0.6667, 0.3693], ["Ga", 0.3333, 0.1667, 0.3693], ["Ga", 0.5, 0.5, 0.3693], ["Ga", 0.6667, 0.8333, 0.3693], ["Ga", 0.5, 0.0, 0.3693], ["Ga", 0.6667, 0.3333, 0.3693], ["Ga", 0.8333, 0.6667, 0.3693], ["Ga", 0.8333, 0.1667, 0.3693], ["N", 0.1667, 0.6667, 0.3559], ["N", 0.3333, 1.0, 0.3559], ["N", 0.1667, 0.1667, 0.3559], ["N", 0.3333, 0.5, 0.3559], ["N", 0.5, 0.8333, 0.3559], ["N", 0.5, 0.3333, 0.3559], ["N", 0.6667, 0.6667, 0.3559], ["N", 0.8333, 1.0, 0.3559], ["N", 0.6667, 0.1667, 0.3559], ["N", 0.8333, 0.5, 0.3559], ["N", 0.0, 0.8333, 0.3559], ["N", 1.0, 0.3333, 0.3559], ["H", 0.3333, 1.0, 0.3346], ["H", 0.1667, 0.1667, 0.3346], ["H", 0.3333, 0.5, 0.3346], ["H", 0.5, 0.8333, 0.3346], ["H", 0.6667, 0.6667, 0.3346], ["H", 0.6667, 0.1667, 0.3346], ["H", 0.8333, 0.5, 0.3346], ["H", 0.0, 0.8333, 0.3346], ["H", 1.0, 0.3333, 0.3346], ["Ga", 0.0031, 0.4927, 0.0008], ["Ga", 0.1673, 0.8378, 0.0007], ["Ga", 0.9946, 0.9954, 0.9977], ["Ga", 0.1733, 0.3287, 0.9999], ["Ga", 0.3302, 0.6642, 0.9942], ["Ga", 0.3383, 0.1634, 0.0018], ["Ga", 0.4978, 0.4996, 0.0016], ["Ga", 0.6551, 0.8273, 0.0008], ["Ga", 0.5004, 0.9997, 0.9988], ["Ga", 0.6684, 0.3388, 0.9949], ["Ga", 0.8339, 0.6677, 0.0024], ["Ga", 0.8315, 0.1641, 0.0062], ["N", 0.1665, 0.6657, 0.0114], ["N", 0.3367, 0.9986, 0.0146], ["N", 0.1652, 0.1596, 0.0127], ["N", 0.3312, 0.5025, 0.0129], ["N", 0.4898, 0.8282, 0.0128], ["N", 0.5048, 0.3346, 0.0134], ["N", 0.6638, 0.6649, 0.0148], ["N", 0.8277, 0.9951, 0.0135], ["N", 0.6683, 0.1735, 0.0124], ["N", 0.8367, 0.4978, 0.0125], ["N", 0.0005, 0.8354, 0.0139], ["N", 0.0047, 0.327, 0.0141], ["Ga", 0.1683, 0.6673, 0.0531], ["Ga", 0.3341, 0.9997, 0.0546], ["Ga", 0.166, 0.1652, 0.0537], ["Ga", 0.3334, 0.5019, 0.0537], ["Ga", 0.4972, 0.8318, 0.0534], ["Ga", 0.5018, 0.3339, 0.054], ["Ga", 0.666, 0.6663, 0.0548], ["Ga", 0.8329, 0.9976, 0.0547], ["Ga", 0.6647, 0.1681, 0.054], ["Ga", 0.833, 0.4987, 0.0536], ["Ga", 0.0006, 0.8342, 0.0543], ["Ga", 0.0021, 0.3336, 0.0551], ["N", 0.0, 0.5, 0.0677], ["N", 0.1667, 0.8333, 0.0677], ["N", 0.0, 0.0, 0.0677], ["N", 0.1667, 0.3333, 0.0677], ["N", 0.3333, 0.6667, 0.0677], ["N", 0.3333, 0.1667, 0.0677], ["N", 0.5, 0.5, 0.0677], ["N", 0.6667, 0.8333, 0.0677], ["N", 0.5, 0.0, 0.0677], ["N", 0.6667, 0.3333, 0.0677], ["N", 0.8333, 0.6667, 0.0677], ["N", 0.8333, 0.1667, 0.0677], ["Ga", 0.0, 0.5, 0.1086], ["Ga", 0.1667, 0.8333, 0.1086], ["Ga", 0.0, 0.0, 0.1086], ["Ga", 0.1667, 0.3333, 0.1086], ["Ga", 0.3333, 0.6667, 0.1086], ["Ga", 0.3333, 0.1667, 0.1086], ["Ga", 0.5, 0.5, 0.1086], ["Ga", 0.6667, 0.8333, 0.1086], ["Ga", 0.5, 0.0, 0.1086], ["Ga", 0.6667, 0.3333, 0.1086], ["Ga", 0.8333, 0.6667, 0.1086], ["Ga", 0.8333, 0.1667, 0.1086], ["N", 0.1667, 0.6667, 0.1219], ["N", 0.3333, 1.0, 0.1219], ["N", 0.1667, 0.1667, 0.1219], ["N", 0.3333, 0.5, 0.1219], ["N", 0.5, 0.8333, 0.1219], ["N", 0.5, 0.3333, 0.1219], ["N", 0.6667, 0.6667, 0.1219], ["N", 0.8333, 1.0, 0.1219], ["N", 0.6667, 0.1667, 0.1219], ["N", 0.8333, 0.5, 0.1219], ["N", 0.0, 0.8333, 0.1219], ["N", 1.0, 0.3333, 0.1219], ["Ga", 0.1667, 0.6667, 0.1628], ["Ga", 0.3333, 1.0, 0.1628], ["Ga", 0.1667, 0.1667, 0.1628], ["Ga", 0.3333, 0.5, 0.1628], ["Ga", 0.5, 0.8333, 0.1628], ["Ga", 0.5, 0.3333, 0.1628], ["Ga", 0.6667, 0.6667, 0.1628], ["Ga", 0.8333, 1.0, 0.1628], ["Ga", 0.6667, 0.1667, 0.1628], ["Ga", 0.8333, 0.5, 0.1628], ["Ga", 0.0, 0.8333, 0.1628], ["Ga", 1.0, 0.3333, 0.1628], ["N", 0.0, 0.5, 0.1762], ["N", 0.1667, 0.8333, 0.1762], ["N", 0.0, 0.0, 0.1762], ["N", 0.1667, 0.3333, 0.1762], ["N", 0.3333, 0.6667, 0.1762], ["N", 0.3333, 0.1667, 0.1762], ["N", 0.5, 0.5, 0.1762], ["N", 0.6667, 0.8333, 0.1762], ["N", 0.5, 0.0, 0.1762], ["N", 0.6667, 0.3333, 0.1762], ["N", 0.8333, 0.6667, 0.1762], ["N", 0.8333, 0.1667, 0.1762], ["Ga", 0.0, 0.5, 0.2171], ["Ga", 0.1667, 0.8333, 0.2171], ["Ga", 0.0, 0.0, 0.2171], ["Ga", 0.1667, 0.3333, 0.2171], ["Ga", 0.3333, 0.6667, 0.2171], ["Ga", 0.3333, 0.1667, 0.2171], ["Ga", 0.5, 0.5, 0.2171], ["Ga", 0.6667, 0.8333, 0.2171], ["Ga", 0.5, 0.0, 0.2171], ["Ga", 0.6667, 0.3333, 0.2171], ["Ga", 0.8333, 0.6667, 0.2171], ["Ga", 0.8333, 0.1667, 0.2171], ["N", 0.1667, 0.6667, 0.2305], ["N", 0.3333, 1.0, 0.2305], ["N", 0.1667, 0.1667, 0.2305], ["N", 0.3333, 0.5, 0.2305], ["N", 0.5, 0.8333, 0.2305], ["N", 0.5, 0.3333, 0.2305], ["N", 0.6667, 0.6667, 0.2305], ["N", 0.8333, 1.0, 0.2305], ["N", 0.6667, 0.1667, 0.2305], ["N", 0.8333, 0.5, 0.2305], ["N", 0.0, 0.8333, 0.2305], ["N", 1.0, 0.3333, 0.2305], ["H", 0.3333, 1.0, 0.2518], ["H", 0.1667, 0.1667, 0.2518], ["H", 0.3333, 0.5, 0.2518], ["H", 0.5, 0.8333, 0.2518], ["H", 0.6667, 0.6667, 0.2518], ["H", 0.6667, 0.1667, 0.2518], ["H", 0.8333, 0.5, 0.2518], ["H", 0.0, 0.8333, 0.2518], ["H", 1.0, 0.3333, 0.2518], ["Ga", 0.7678, 0.5267, 0.8469], ["N", 0.9051, 0.6961, 0.8711], ["O", 0.2122, 0.3351, 0.9616], ["O", 0.2998, 0.7117, 0.7246], ["Ga", 0.0694, 0.4425, 0.6566], ["Ga", 0.8587, 0.8389, 0.6404], ["N", 0.3138, 0.9201, 0.9146], ["O", 0.495, 0.3654, 0.9171], ["Ga", 0.0905, 0.6575, 0.7128], ["N", 0.7034, 0.3933, 0.9546], ["Al", 0.2335, 0.5369, 0.7501], ["O", 0.6216, 0.4394, 0.7187], ["Ga", 0.5072, 0.9943, 0.9262], ["O", 0.178, 0.6643, 0.8878], ["O", 0.4197, 0.7284, 0.6666], ["O", 0.8047, 0.1019, 0.8772], ["Ga", 0.4802, 0.3065, 0.6957], ["O", 0.6431, 0.9904, 0.6772], ["O", 0.3273, 0.9406, 0.6783], ["O", 0.0226, 0.6533, 0.9307], ["Ga", 0.9573, 0.6349, 0.65], ["Ga", 0.1589, 0.4433, 0.9412], ["Al", 0.8074, 0.3519, 0.7984], ["Ga", 0.6561, 0.5392, 0.9451], ["Ga", 0.7072, 0.7887, 0.7592], ["O", 0.3806, 0.8826, 0.7857], ["O", 0.4979, 0.5338, 0.6223], ["N", 0.8443, 0.4142, 0.9027], ["O", 0.4683, 0.8881, 0.8578], ["O", 0.0112, 0.844, 0.666], ["O", 0.6035, 0.1483, 0.905], ["O", 0.537, 0.0257, 0.9627], ["O", 0.4726, 0.4022, 0.6653], ["N", 0.2724, 0.5887, 0.7864], ["O", 0.6346, 0.3518, 0.6244], ["Ga", 0.9203, 0.0625, 0.7407], ["O", 0.9742, 0.3649, 0.7988], ["O", 0.8212, 0.4879, 0.775], ["Ga", 0.4352, 0.7463, 0.7936], ["N", 0.306, 0.6454, 0.9514], ["Ga", 0.8835, 0.2706, 0.8924], ["N", 0.7455, 0.6252, 0.8173], ["O", 0.5071, 0.0238, 0.6256], ["N", 0.0813, 0.3425, 0.9053], ["O", 0.8933, 0.2171, 0.7514], ["O", 0.977, 0.0699, 0.7769], ["Ga", 0.4996, 0.7, 0.9297], ["O", 0.6803, 0.6844, 0.6719], ["N", 0.1763, 0.478, 0.8443], ["Ga", 0.1936, 0.2702, 0.6953], ["Ga", 0.2548, 0.3695, 0.8347], ["Ga", 0.3483, 0.6104, 0.6983], ["O", 0.1897, 0.8717, 0.963], ["O", 0.1849, 0.3881, 0.6248], ["O", 0.6328, 0.5082, 0.8734], ["O", 0.6643, 0.2256, 0.7763], ["O", 0.1902, 0.3516, 0.7568], ["Ga", 0.4483, 0.4322, 0.8829], ["O", 0.4846, 0.479, 0.9629], ["O", 0.9895, 0.9512, 0.725], ["Ga", 0.1711, 0.9955, 0.6438], ["N", 0.9015, 0.3067, 0.6776], ["Ga", 0.1244, 0.5456, 0.8131], ["O", 0.1956, 0.9979, 0.7926], ["N", 0.6083, 0.7472, 0.7943], ["O", 0.154, 0.8184, 0.7385], ["Ga", 0.3443, 0.4394, 0.6463], ["O", 0.8536, 0.1759, 0.6251], ["Ga", 0.2169, 0.7517, 0.9371], ["Ga", 0.6399, 0.3153, 0.9159], ["Al", 0.7402, 0.6159, 0.7035], ["O", 0.4428, 0.462, 0.8306], ["O", 0.386, 0.5495, 0.9004], ["Al", 0.0757, 0.044, 0.8025], ["O", 0.7478, 0.293, 0.7235], ["O", 0.6911, 0.8412, 0.6265], ["O", 0.9533, 0.9207, 0.8269], ["Ga", 0.7557, 0.7998, 0.8245], ["Ga", 0.2149, 0.8633, 0.8089], ["N", 0.1039, 0.6304, 0.6731], ["Ga", 0.5049, 0.1769, 0.6394], ["Ga", 0.9447, 0.317, 0.7177], ["N", 0.2333, 0.4411, 0.6778], ["O", 0.6969, 0.811, 0.8609], ["O", 0.9961, 0.5075, 0.6266], ["O", 0.3653, 0.174, 0.9638], ["Ga", 0.749, 0.3388, 0.6843], ["O", 0.3294, 0.147, 0.6256], ["O", 0.5208, 0.4188, 0.7708], ["Ga", 0.5058, 0.0255, 0.6916], ["Ga", 0.1274, 0.1866, 0.8947], ["Ga", 0.8022, 0.8288, 0.948], ["O", 0.6342, 0.8068, 0.9632], ["O", 0.9581, 0.9826, 0.9602], ["Ga", 0.8909, 0.473, 0.9419], ["Al", 0.9881, 0.8077, 0.7404], ["Ga", 0.6479, 0.5248, 0.6439], ["O", 0.0202, 0.9843, 0.6221], ["O", 0.8573, 0.9721, 0.668], ["Ga", 0.636, 0.9375, 0.875], ["N", 0.679, 0.6917, 0.921], ["O", 0.1875, 0.837, 0.627], ["Ga", 0.6735, 0.3811, 0.7517], ["Ga", 0.0355, 0.8873, 0.8593], ["O", 0.8147, 0.6789, 0.965], ["O", 0.031, 0.0035, 0.8854], ["O", 0.9153, 0.6618, 0.7175], ["Ga", 0.5619, 0.539, 0.8022], ["O", 0.5593, 0.8706, 0.9114], ["Ga", 0.0043, 0.9819, 0.6881], ["N", 0.0669, 0.6801, 0.8093], ["O", 0.0735, 0.4938, 0.7303], ["Ga", 0.9017, 0.6586, 0.7945], ["O", 0.006, 0.4346, 0.9633], ["O", 0.3888, 0.5499, 0.7316], ["O", 0.1719, 0.1197, 0.6731], ["O", 0.1437, 0.2229, 0.8122], ["O", 0.33, 0.2664, 0.7186], ["N", 0.5565, 0.2065, 0.678], ["O", 0.7812, 0.5161, 0.6734], ["Ga", 0.9856, 0.6108, 0.8922], ["Ga", 0.3121, 0.8635, 0.8757], ["O", 0.0152, 0.1846, 0.7096], ["Ga", 0.2694, 0.785, 0.6583], ["O", 0.2115, 0.9053, 0.8498], ["Ga", 0.6196, 0.817, 0.6636], ["Ga", 0.0464, 0.2633, 0.7831], ["O", 0.7226, 0.9602, 0.7463], ["Ga", 0.3378, 0.8719, 0.7472], ["Ga", 0.8206, 0.1208, 0.6606], ["Ga", 0.7409, 0.7004, 0.8847], ["Ga", 0.6874, 0.1171, 0.7492], ["Ga", 0.3739, 0.3904, 0.7485], ["Al", 0.3553, 0.3109, 0.9455], ["O", 0.5024, 0.016, 0.7311], ["O", 0.6998, 0.7121, 0.7267], ["O", 0.2282, 0.1686, 0.9237], ["N", 0.8284, 0.6624, 0.6261], ["O", 0.8891, 0.7861, 0.7703], ["O", 0.7797, 0.3835, 0.8327], ["Ga", 0.2104, 0.511, 0.8813], ["O", 0.2768, 0.2946, 0.8699], ["Ga", 0.2539, 0.0255, 0.9375]]}, "definitions": "The barrier for holes is the channel's valence edge less the insulator's, and that for electrons is the insulator's conduction edge less the channel's. By our own rule, the glass's valence edge passes over one filled level for every 20 anions, which in oxides usually puts it 0.2 to 0.7 eV under the highest, and with nitrogen can put it further. Its conduction edge passes over up to as many empty levels that are spread over fewer than ten atoms.", "run_times": ["r²SCAN and HSE06 on the channel's crystal (4 atoms): 11 s on 16 vCPUs (Intel Xeon).", "melt, quench and vibrations of the glass with PET-MAD, 6 runs (123 atoms): 2,472 to 3,175 s each on 4 vCPUs (AMD EPYC).", "r²SCAN relaxation of the glass in the DFT code, 6 runs (123 atoms): 132 to 253 s each on 16 vCPUs (AMD EPYC, Intel Xeon).", "levels of the glass in the DFT code, once with HSE06 and twice with dielectric-dependent PBE0, 6 runs (123 atoms): 309 to 691 s each on 16 vCPUs (AMD EPYC, Intel Xeon).", "melt and quench of the insulator on the channel with PET-MAD, 10 runs (311 atoms): 1,195 to 1,805 s each on 16 vCPUs (AMD EPYC, Intel Xeon).", "r²SCAN relaxation of the stack in the DFT code, 10 runs (401 atoms): 343 to 696 s each on 16 vCPUs (AMD EPYC, Intel Xeon)."]}